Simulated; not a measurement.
{"formula": "SrMn2(P2O7)2", "space_group": "P-1", "property": "band gap", "method": {"name": "HSE06, without phonons or spin–orbit coupling", "program": "dft", "known_error": "In our tests on 44 magnetic insulators of 3d metals, HSE06 missed the measured gap, mostly an edge of absorption, by 0.7 eV on average, and was usually too wide."}, "notes": ["Whether the gap is direct is judged in the zone of the magnetic cell, which is twice as large as the crystal's primitive cell and folds its bands.", "Excitations within a partly filled d shell can absorb light far below this gap.", "The remaining notes are on the crystal's structure and ground state.", "r²SCAN+U can choose the wrong magnetic order, or give one to a crystal that really has none."], "structure": {"cell": {"a": 4.778, "b": 7.194, "c": 7.952, "alpha": 87.02, "beta": 85.25, "gamma": 71.01}, "sites": [["Sr", "1a", 0, 0, 0], ["Mn", "1b", 0, 0, 0.5], ["Mn", "1e", 0.5, 0.5, 0], ["P", "2i", 0.0285, 0.3776, 0.241], ["P", "2i", 0.3933, 0.2249, 0.7042], ["O", "2i", 0.0975, 0.1877, 0.342], ["O", "2i", 0.1162, 0.6459, 0.9195], ["O", "2i", 0.1875, 0.1025, 0.7122], ["O", "2i", 0.2005, 0.4503, 0.6556], ["O", "2i", 0.3116, 0.428, 0.1991], ["O", "2i", 0.3731, 0.8161, 0.4424], ["O", "2i", 0.4882, 0.7757, 0.1228]], "relaxed_in": "r²SCAN+U (U = 1.7 eV on Mn)", "starting_structure": "a guess, made by putting other elements into another crystal's structure, and relaxing or resizing it with learned potentials"}, "values": {"band_gap_eV": 3.18, "gap_type": "direct", "least_direct_gap_eV": 3.18, "sizes_of_the_largest_moments_within_atomic_spheres_μB": {"Mn": 3.31}}, "ground_state": {"method": "r²SCAN+U", "program": "dft", "energy_above_hull_meV_per_atom": 0, "band_gap_eV": 1.61, "magnetic_order": "antiferromagnetic"}, "run_times": {"this_property": ["HSE06 single point with band energies (42 atoms, 20 k-points, bands at 4 k-points, spin-polarised): 13 min on 32 vCPUs (AMD EPYC)."]}}